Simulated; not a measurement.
{"formula": "CaLaZn4", "space_group": "Immm", "property": "relaxed structure and formation energy", "method": {"name": "r²SCAN", "program": "dft", "known_error": "On alloys and other crystals with few anions or none in our tests, it missed measured formation enthalpies by 0.05 eV per atom and volumes by 1.5% on average. Its competing phases and elements may have used any of our builds. Put on one zero, their energies agreed within 0.13 meV per atom in nine of ten, but about one magnetic run in fifty ended in another state."}, "notes": ["A learned potential took the relaxation's first steps, and DFT finished it. No distortion of lower symmetry was looked for, except any that an order of spins or orbitals brings, so the crystal may be unstable against one.", "The hull is built from a list of measured and predicted phases of these elements, in the same method. Most of those were relaxed by a learned potential and then loosely by DFT, which in a few left the potential's cell as it was.", "The states at the Fermi level are averaged over about 0.1 eV.", "The formation energy is relative to fcc Ca, double hcp La and hcp Zn."], "structure": {"cell": {"a": 4.541, "b": 7.67, "c": 7.682}, "sites": [["Ca", "2a", 0, 0, 0], ["La", "2d", 0.5, 0, 0.5], ["Zn", "8l", 0, 0.2459, 0.3334]], "relaxed_in": "r²SCAN", "before_relaxation": {"source": "a calculated one from the Alexandria database", "space_group": "Immm", "cell": {"a": 4.591, "b": 7.63, "c": 7.787}, "sites": [["Ca", "2a", 0, 0, 0], ["La", "2d", 0.5, 0, 0.5], ["Zn", "8l", 0, 0.2441, 0.3333]]}}, "values": {"formation_energy_eV_per_atom": -0.344, "energy_above_hull_meV_per_atom": 15, "cohesive_energy_eV_per_atom": 2.33, "band_gap_eV": 0.0, "states_at_fermi_level_per_eV_per_atom": 0.71, "unenhanced_sommerfeld_coefficient_mJ_per_K2_per_mol_of_atoms": 1.68, "density_g_per_cm3": 5.47, "volume_Å3_per_atom": 22.3, "magnetic_order": "none", "dimensions_of_bonding": 3, "is_polar": false, "nearest_neighbours_Å": {"Zn–Zn": 2.56, "Ca–Zn": 3.18, "La–Zn": 3.22}, "neighbours": {"Ca": "12 Zn (4 at 3.18 and 8 at 3.25 Å) and 2 La at 3.83 Å", "La": "12 Zn at 3.22 Å and 2 Ca at 3.83 Å", "Zn": "3 Zn (1 at 2.56 and 2 at 2.61 Å), 3 Ca (1 at 3.18 and 2 at 3.25 Å) and 3 La at 3.22 Å"}, "lowest_mixture_of_other_formulas": [{"formula": "CaZn2", "space_group": "Imma", "share_of_atoms": 0.5, "formation_energy_eV_per_atom": -0.318, "structure_is_from": "the Materials Project"}, {"formula": "LaZn2", "space_group": "Imma", "share_of_atoms": 0.5, "formation_energy_eV_per_atom": -0.4, "structure_is_from": "the Materials Project"}], "energy_above_that_mixture_meV_per_atom": 15}, "notes_on_the_results": {"notes": ["Another structure of this formula, one from OQMD in space group Imm2, lies 15 meV per atom below the crystal. That structure has a formation energy of −0.359 eV per atom and 21.6 Å³ per atom, and is listed with 6 atoms in its primitive cell. On its own mesh of k-points, that structure's gap is zero in r²SCAN.", "No lower state came from starting with parallel spins."]}, "run_times": {"relaxation_and_ground_state": ["The learned potential PET-MAD, first guess at the structure, which DFT may not use (6 atoms): 9 s on 4 vCPUs (AMD EPYC).", "r²SCAN single point, 5 runs (6 atoms): from 8 s (256 k-points, spin-polarised, light settings) to 18 s (768 k-points) on 4 vCPUs, summing to 57 s.", "r²SCAN relaxation (6 atoms, 320 k-points, 4 steps): 15 s on 4 vCPUs (AMD EPYC).", "r²SCAN single point with band energies (6 atoms, 320 k-points, bands at 231 k-points): 15 s on 4 vCPUs (Intel Xeon).", "Together these used 6.4 vCPU-minutes."]}}